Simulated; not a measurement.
{"formula": "Co2(SeO3)F2", "space_group": "Pnma", "property": "Raman spectrum", "method": {"name": "harmonic modes at Γ, from force constants by displacements in r²SCAN+U, and Raman tensors by perturbation theory in PBEsol, with Placzek's formula for a powder's areas at 532 nm and 300 K, off resonance", "program": "The DFT code, with our own scripts for the modes, their symmetries and their areas", "known_error": "In our tests on 11 magnets with a gap, ten of them with a U, half of 62 measured Raman lines were met within 1.2%, and nine in ten within 3.8%."}, "notes": ["Strongest means of largest area. Widths aren't calculated, and a narrow line may stand taller.", "At third order the DFT code takes a magnet only in a GGA without a U, whose gap is usually far too narrow, and the response may then be several times too large. So the lines' areas, the permittivity and any longitudinal frequency are unsettled, and nothing that rests on them counts as a value.", "Only a few kinds of bond are examined in naming a mode's motion, so it may also stretch others.", "Scattering by magnons is left out.", "The remaining notes are on the crystal's structure and ground state.", "In our tests on oxides, the gap in r²SCAN with a U missed measured ones by 0.5 eV on average, and was about as often too wide as too narrow.", "r²SCAN+U can choose the wrong magnetic order, or give one to a crystal that really has none."], "caution": "Some of these results are doubtful; see the notes after them.", "structure": {"cell": {"a": 7.299, "b": 10, "c": 5.337}, "sites": [["Co", "8d", 0.0927, 0.0651, 0.2469], ["Se", "4c", 0.3162, 0.25, 0.6476], ["O", "4c", 0.164, 0.25, 0.3964], ["O", "8d", 0.0423, 0.6204, 0.0742], ["F", "8d", 0.1584, 0.5456, 0.5739]], "relaxed_in": "r²SCAN+U (U = 2.3 eV on Co)", "starting_structure": "a measured one from the Crystallography Open Database"}, "values": {"lines_allowed_by_symmetry": 48, "strongest_line_cm-1": null, "strongest_line_percent_of_area": null, "strongest_line_efficiency_1e-9_per_cm_per_sr": null, "total_efficiency_1e-9_per_cm_per_sr": null, "lines": [{"frequency_cm-1": 108, "symmetry": "Ag", "area_percent_of_strongest": null, "kinetic_energy_and_motion": "Se 68%, O 20%; shifts SeO₃ groups"}, {"frequency_cm-1": 115, "symmetry": "B2g", "area_percent_of_strongest": null, "kinetic_energy_and_motion": "Se 60%, O 27%; shifts SeO₃ groups"}, {"frequency_cm-1": 122, "symmetry": "B3g", "area_percent_of_strongest": null, "kinetic_energy_and_motion": "Co 64%"}, {"frequency_cm-1": 126, "symmetry": "B1g", "area_percent_of_strongest": null, "kinetic_energy_and_motion": "Co 56%, F 27%, O 17%"}, {"frequency_cm-1": 131, "symmetry": "Ag", "area_percent_of_strongest": null, "kinetic_energy_and_motion": "Se 41%, O 37%, Co 15%; shifts SeO₃ groups"}, {"frequency_cm-1": 136, "symmetry": "B2g", "area_percent_of_strongest": null, "kinetic_energy_and_motion": "Se 38%, O 26%, F 24%; shifts SeO₃ groups"}, {"frequency_cm-1": 148, "symmetry": "B3g", "area_percent_of_strongest": null, "kinetic_energy_and_motion": "F 52%, Se 23%, O 16%"}, {"frequency_cm-1": 148, "symmetry": "Ag", "area_percent_of_strongest": null, "kinetic_energy_and_motion": "Co 62%, F 31%"}, {"frequency_cm-1": 165, "symmetry": "B2g", "area_percent_of_strongest": null, "kinetic_energy_and_motion": "Co 41%, O 34%, F 19%"}, {"frequency_cm-1": 167, "symmetry": "B1g", "area_percent_of_strongest": null, "kinetic_energy_and_motion": "Co 83%"}, {"frequency_cm-1": 172, "symmetry": "Ag", "area_percent_of_strongest": null, "kinetic_energy_and_motion": "Co 45%, F 32%"}, {"frequency_cm-1": 174, "symmetry": "B1g", "area_percent_of_strongest": null, "kinetic_energy_and_motion": "F 62%, Co 35%"}, {"frequency_cm-1": 182, "symmetry": "B3g", "area_percent_of_strongest": null, "kinetic_energy_and_motion": "Co 52%, Se 20%"}, {"frequency_cm-1": 188, "symmetry": "B2g", "area_percent_of_strongest": null, "kinetic_energy_and_motion": "F 53%, Co 35%"}, {"frequency_cm-1": 189, "symmetry": "B1g", "area_percent_of_strongest": null, "kinetic_energy_and_motion": "Se 56%, Co 29%; shifts SeO₃ groups"}, {"frequency_cm-1": 195, "symmetry": "Ag", "area_percent_of_strongest": null, "kinetic_energy_and_motion": "F 46%, Co 32%, O 22%"}, {"frequency_cm-1": 216, "symmetry": "B1g", "area_percent_of_strongest": null, "kinetic_energy_and_motion": "Co 41%, Se 22%, F 22%"}, {"frequency_cm-1": 222, "symmetry": "Ag", "area_percent_of_strongest": null, "kinetic_energy_and_motion": "Co 64%, O 17%, Se 16%"}, {"frequency_cm-1": 234, "symmetry": "B3g", "area_percent_of_strongest": null, "kinetic_energy_and_motion": "Co 40%, O 32%, F 27%"}, {"frequency_cm-1": 239, "symmetry": "B2g", "area_percent_of_strongest": null, "kinetic_energy_and_motion": "Co 63%, O 24%"}, {"frequency_cm-1": 241, "symmetry": "Ag", "area_percent_of_strongest": null, "kinetic_energy_and_motion": "F 41%, O 29%, Co 25%"}, {"frequency_cm-1": 248, "symmetry": "B3g", "area_percent_of_strongest": null, "kinetic_energy_and_motion": "Co 39%, O 28%, F 23%"}, {"frequency_cm-1": 255, "symmetry": "B2g", "area_percent_of_strongest": null, "kinetic_energy_and_motion": "Co 31%, F 31%, O 30%"}, {"frequency_cm-1": 255, "symmetry": "B1g", "area_percent_of_strongest": null, "kinetic_energy_and_motion": "F 62%, O 35%; stretches Co–F"}, {"frequency_cm-1": 277, "symmetry": "B1g", "area_percent_of_strongest": null, "kinetic_energy_and_motion": "O 50%, Co 35%"}, {"frequency_cm-1": 278, "symmetry": "B3g", "area_percent_of_strongest": null, "kinetic_energy_and_motion": "Co 62%, O 17%, Se 16%"}, {"frequency_cm-1": 287, "symmetry": "B2g", "area_percent_of_strongest": null, "kinetic_energy_and_motion": "Co 62%, Se 17%"}, {"frequency_cm-1": 290, "symmetry": "Ag", "area_percent_of_strongest": null, "kinetic_energy_and_motion": "F 48%, Co 29%; stretches Co–F"}, {"frequency_cm-1": 304, "symmetry": "B2g", "area_percent_of_strongest": null, "kinetic_energy_and_motion": "F 51%, Co 38%; stretches Co–F"}, {"frequency_cm-1": 308, "symmetry": "B3g", "area_percent_of_strongest": null, "kinetic_energy_and_motion": "F 64%, Co 22%; stretches Co–F"}, {"frequency_cm-1": 354, "symmetry": "B3g", "area_percent_of_strongest": null, "kinetic_energy_and_motion": "O 76%, F 18%; turns SeO₃ groups"}, {"frequency_cm-1": 366, "symmetry": "B1g", "area_percent_of_strongest": null, "kinetic_energy_and_motion": "O 80%; turns SeO₃ groups"}, {"frequency_cm-1": 372, "symmetry": "B2g", "area_percent_of_strongest": null, "kinetic_energy_and_motion": "O 72%, F 17%; bends SeO₃ groups"}, {"frequency_cm-1": 373, "symmetry": "Ag", "area_percent_of_strongest": null, "kinetic_energy_and_motion": "O 72%; bends SeO₃ groups"}, {"frequency_cm-1": 414, "symmetry": "B3g", "area_percent_of_strongest": null, "kinetic_energy_and_motion": "F 60%, O 34%; stretches Co–F"}, {"frequency_cm-1": 417, "symmetry": "B2g", "area_percent_of_strongest": null, "kinetic_energy_and_motion": "F 85%; stretches Co–F"}, {"frequency_cm-1": 420, "symmetry": "B1g", "area_percent_of_strongest": null, "kinetic_energy_and_motion": "F 89%; stretches Co–F"}, {"frequency_cm-1": 422, "symmetry": "Ag", "area_percent_of_strongest": null, "kinetic_energy_and_motion": "F 82%; stretches Co–F"}, {"frequency_cm-1": 491, "symmetry": "B3g", "area_percent_of_strongest": null, "kinetic_energy_and_motion": "O 73%, F 23%; bends SeO₃ groups"}, {"frequency_cm-1": 493, "symmetry": "B1g", "area_percent_of_strongest": null, "kinetic_energy_and_motion": "O 95%; bends SeO₃ groups"}, {"frequency_cm-1": 503, "symmetry": "Ag", "area_percent_of_strongest": null, "kinetic_energy_and_motion": "O 89%; bends SeO₃ groups"}, {"frequency_cm-1": 517, "symmetry": "B2g", "area_percent_of_strongest": null, "kinetic_energy_and_motion": "O 83%; bends SeO₃ groups"}, {"frequency_cm-1": 645, "symmetry": "Ag", "area_percent_of_strongest": null, "kinetic_energy_and_motion": "O 84%, Se 16%; stretches Se–O antisymmetrically"}, {"frequency_cm-1": 693, "symmetry": "B2g", "area_percent_of_strongest": null, "kinetic_energy_and_motion": "O 82%; stretches Se–O"}, {"frequency_cm-1": 772, "symmetry": "B3g", "area_percent_of_strongest": null, "kinetic_energy_and_motion": "O 84%; stretches Se–O antisymmetrically"}, {"frequency_cm-1": 811, "symmetry": "B1g", "area_percent_of_strongest": null, "kinetic_energy_and_motion": "O 84%, Se 15%; stretches Se–O antisymmetrically"}, {"frequency_cm-1": 820, "symmetry": "Ag", "area_percent_of_strongest": null, "kinetic_energy_and_motion": "O 91%; stretches Se–O symmetrically"}, {"frequency_cm-1": 831, "symmetry": "B2g", "area_percent_of_strongest": null, "kinetic_energy_and_motion": "O 89%; stretches Se–O"}], "optical_modes_by_where_symmetry_allows_them": {"Raman": "13Ag + 11B1g + 13B2g + 11B3g", "infrared": "12B1u + 10B2u + 12B3u", "neither Raman nor infrared": "11Au"}, "mean_electronic_permittivity_in_PBEsol": null}, "ground_state": {"method": "r²SCAN+U", "program": "dft", "energy_above_hull_meV_per_atom": 0, "magnetic_order": "antiferromagnetic"}, "notes_on_the_results": {"notes": ["Those differ slightly, which adds to the error of any difference between the runs, and can by itself fail a check.", "By the unsettled areas, the line of largest area, at 148 cm⁻¹ and of symmetry Ag, has an efficiency of 12144 × 10⁻⁹ per cm and steradian, and 23% of the area of all the lines. Together, they have 51880 × 10⁻⁹ per cm and steradian.", "The line at 172 cm⁻¹ is 99% as strong as the strongest, so a small error could make them change places.", "In the vibration at 148 cm⁻¹, with the largest move of an atom taken as 0.1 Å, the first-order changes of length include −0.03 to +0.04 Å for Co–F (2.05 to 2.12 Å long, and changing most at 2.08) and −0.02 to +0.02 Å for Co–O (2.05 to 2.10 Å long, and changing most at 2.08).", "For the three strongest lines by the unsettled areas, the sites with at least 15% of the kinetic energy are: Co (62%) and F (31%) in the Ag line at 148 cm⁻¹; Co (45%) and F (32%) in the Ag line at 172 cm⁻¹; F (46%), Co (32%) and O1 (15%) in the Ag line at 195 cm⁻¹. An element's sites are numbered in the structure's order.", "With a least direct gap of only 0.37 eV in PBEsol, the Raman strengths are rough, and in our test a gap of 1.2 eV gave ZnO the wrong strongest line. They grow fast as a gap narrows, so any error in the gap shows in them, and a laser of 2.33 eV that is near the real gap, or above it, gives other strengths, by resonance.", "A separate calculation of its harmonic spectrum, by frozen waves, found no imaginary mode at its own wavevectors."]}, "run_times": {"this_property": ["r²SCAN+U finite-difference Γ-point phonons with their ground state (32 atoms, 36 k-points, spin-polarised): 94 min on 16 vCPUs (AMD EPYC).", "PBEsol single point (32 atoms, 36 k-points, spin-polarised): 26 s on 4 vCPUs (AMD EPYC).", "PBEsol DFPT Raman tensors and χ⁽²⁾ with their ground state (32 atoms, 60 k-points, 96-point k-mesh for the field's response in a reduced basis, spin-polarised): 65 min on 16 vCPUs (Intel Xeon).", "PBEsol single point (32 atoms, 36 k-points, spin-polarised): 2.8 min on 4 vCPUs (Intel Xeon).", "PBEsol single point (32 atoms, 96 k-points, spin-polarised): 35 s on 16 vCPUs (AMD EPYC).", "PBEsol single point with band energies, 2 runs (32 atoms, 96 k-points, spin-polarised): 2.2 min (bands at 88 k-points) and 2.7 min (bands at 25 k-points) on 16 vCPUs.", "Together these used 44 vCPU-hours."]}}